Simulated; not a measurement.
{"formula": "Na3Sr2PaSe6", "space_group": "C2/m", "property": "Bader charges", "method": {"name": "r²SCAN+rVV10, with Bader's analysis of the density", "program": "our DFT code", "known_error": "In our tests on over 100 crystals, our DFT code's and VASP's mean charges of an element differed by 0.01 e in the median, and by about 0.3 e at most, in perchlorates, where our DFT code's match a calculation with all the electrons."}, "notes": ["A Bader charge is not an oxidation state: in a salt it's usually smaller, and in an alloy it also counts how the atoms share the space.", "Our own script averages the atoms' charges, and gives any maximum of the density on a bond between two like atoms of a non-metal or metalloid to those atoms.", "The values leave out spin–orbit coupling.", "The remaining notes are on the crystal's structure and ground state.", "Few compounds of Pa have been made, so a missing competing phase is likelier than usual.", "The gap in r²SCAN+rVV10 is typically 20 to 30% too narrow, by our tests.", "With spin–orbit coupling a gap in r²SCAN+rVV10 is usually too narrow, so it needn't be nearer the real one than the gap without."], "values": {"mean_charges_e": {"Na": 0.86, "Sr": 1.49, "Pa": 2.2, "Se": -1.29}, "mean_basin_volumes_Å3": {"Na": 9.9, "Sr": 19.1, "Pa": 20.0, "Se": 40.1}}, "structure": {"cell": {"a": 7.47, "b": 12.935, "c": 7.255, "beta": 110.31}, "sites": [["Na", "2a", 0, 0, 0], ["Na", "4g", 0, 0.3311, 0], ["Sr", "4h", 0, 0.1667, 0.5], ["Pa", "2d", 0, 0.5, 0.5], ["Se", "4i", 0.2749, 0, 0.7352], ["Se", "8j", 0.2333, 0.347, 0.7412]], "relaxed_in": "r²SCAN+rVV10", "starting_structure": "a calculated one from the Alexandria database"}, "ground_state": {"method": "r²SCAN+rVV10", "program": "our DFT code", "energy_above_hull_meV_per_atom": 0, "magnetic_order": "none"}, "run_times": {"this_property": ["Our DFT code, r²SCAN+rVV10 single point with Bader charges (12 atoms, 5×5×5 k-mesh): 15 s on 16 vCPUs (AMD EPYC)."]}}